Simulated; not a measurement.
{"formula": "NdIr2", "space_group": "Fd-3m", "property": "relaxed structure and ground state", "method": {"name": "SCAN", "program": "VASP 6.6.1", "in_general": "The crystal is relaxed with density functional theory in VASP, a plane-wave PAW code, using SCAN, a meta-GGA functional, with spin. DFT starts from a learned potential's guess (PET-MAD or PET-OMat) where that lies near the starting structure, and from the starting structure too where the guess goes far. A few collinear magnetic orders are tried wherever a moment survives, and the relaxation keeps the starting symmetry unless such an order lowers it. All this is at 0 K, for perfectly ordered crystals, without zero-point energy, spin–orbit coupling, a Hubbard U or long-range dispersion forces. VASP gives the energies, forces and stresses, and our own optimiser moves the atoms and the cell, with the stress corrected for the finite cutoff.", "caveats": ["Holding 4f in the core can leave false steps in formation energy against La and Lu, which keep it in the valence. We haven't measured them in SCAN. A frozen 4f shell overstates the lanthanides' contraction. In our r²SCAN tests against measured cells, insulators' volumes were typically 2% too large with Pr or Nd and 1 to 2% too small with Dy to Tm, against 0.5% too large with Y, La or Lu.", "Our PAW files hold the 4f electrons of Nd in the core, as those of a trivalent ion, so its 4f moments and levels are left out unless a method treats that shell by name."]}, "notes": ["Nd is calculated as trivalent, with its 4f electrons held in the core, so their moment and levels are left out.", "Holding 4f in the core can leave false steps in formation energy against La and Lu, which keep it in the valence. We haven't measured them in SCAN. A frozen 4f shell overstates the lanthanides' contraction. In our r²SCAN tests against measured cells, insulators' volumes were typically 2% too large with Pr or Nd and 1 to 2% too small with Dy to Tm, against 0.5% too large with Y, La or Lu."], "structure": {"origin_choice": 2, "cell": {"a": 7.587}, "sites": [["Nd", "8a", 0.125, 0.125, 0.125], ["Ir", "16d", 0.5, 0.5, 0.5]], "relaxed_in": "SCAN", "starting_structure": "a measured one from the Crystallography Open Database", "before_relaxation": {"space_group": "Fd-3m", "origin_choice": 2, "cell": {"a": 7.605}, "sites": [["Nd", "8a", 0.125, 0.125, 0.125], ["Ir", "16d", 0.5, 0.5, 0.5]]}}, "values": {"volume_Å3_per_atom": 18.2, "density_g_per_cm3": 16.08, "formation_energy_eV_per_atom": -0.836, "band_gap_eV": 0.0, "magnetic_order_without_4f_moments": "none"}, "measured": ["Measured at an unlisted temperature: a = 7.605 Å (Lawrence et al., Physical Review B 29, 568, 1984; COD 1538594). The relaxed volume is 0.7% smaller."], "notes_on_the_results": {"notes": ["Relaxed NdIr₂: space group Fd-3m, 6 atoms in the primitive cell, 18.20 Å³ per atom, 16.08 g/cm³", "Neighbours: Nd has 12 Ir at 3.15 Å and 4 Nd at 3.29 Å. Ir has 6 Ir at 2.68 Å and 6 Nd at 3.15 Å [icosahedron].", "Formation energy: −0.836 eV per atom, from double hcp Nd (space group P6_3/mmc) and fcc Ir (space group Fm-3m).", "Magnetism: no moments. No lower state came from starting with parallel spins. Nd's 4f moment is left out, since its 4f electrons are held in the core.", "Band gap (SCAN): none, so it is a metal. The density of states at the Fermi level, averaged over about 0.1 eV, is 0.43 per eV per atom."]}, "run_times": {"this_calculation": ["VASP, SCAN single point, 4 runs (6 atoms): from 60 s (6×6×6 k-mesh, light settings) to 3.0 min (6×6×6 k-mesh, spin-polarised, light settings) on 4 vCPUs (AMD EPYC), summing to 7.2 min.", "The learned potential PET-OMat, finite-difference Hessian to precondition DFT's relaxation (6 atoms): 10 s on 4 vCPUs (AMD EPYC).", "VASP, SCAN relaxation (6 atoms, 6×6×6 k-mesh, 3 steps): 3.8 min on 4 vCPUs (AMD EPYC).", "VASP, SCAN single point with band energies (6 atoms, 432 k-points, bands at 45 k-points): 4.0 min on 4 vCPUs (AMD EPYC).", "Together these used 61 vCPU-minutes."]}}